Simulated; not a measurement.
{"formula": "SrSn(PO4)2", "space_group": "C2/c", "property": "Mössbauer parameters", "of": {"nucleus": "119Sn"}, "method": {"name": "r²SCAN", "program": "dft", "known_error": "In our tests its isomer shifts missed 27 measured ones by 0.12 mm/s on average, and its splittings were typically a quarter off, and too large for tin(II)."}, "notes": ["The parameters are for atoms at rest. The splitting has the sign of eQVzz, for the excited nucleus's tabulated quadrupole moment Q of −132 mb (Stone, IAEA, INDC(NDS)-0833, 2021).", "The isomer shift is against CaSnO₃ or SnO₂, from the density at the nucleus by a straight line that is fitted to measured shifts. How well it ranks similar crystals hasn't been tested.", "Spin–orbit coupling is left out, which can move the gradients at and beside Sn. In our tests it moved some heavy elements' by next to nothing, and Bi's in Bi₂Se₃ by over half.", "The remaining notes are on the crystal's structure and ground state.", "The gap in r²SCAN is typically 20 to 30% too narrow, by our tests."], "values": {"sites": {"Sn": {"isomer_shift_mm_per_s": -0.18, "quadrupole_splitting_mm_per_s": 0.46, "Vzz_1e21_V_per_m2": -5.39, "asymmetry": 0.39, "Vzz_axis": "towards a neighbouring O"}}}, "structure": {"cell": {"a": 16.746, "b": 5.239, "c": 8.133, "beta": 115.98}, "sites": [["Sr", "4e", 0, 0.6795, 0.25], ["Sn", "4c", 0.25, 0.25, 0], ["P", "8f", 0.1415, 0.2383, 0.258], ["O", "8f", 0.0513, 0.2801, 0.1013], ["O", "8f", 0.1416, 0.0198, 0.8544], ["O", "8f", 0.1584, 0.459, 0.3983], ["O", "8f", 0.2209, 0.2296, 0.2127]], "relaxed_in": "r²SCAN", "starting_structure": "a measured one from the Crystallography Open Database"}, "ground_state": {"method": "r²SCAN", "program": "dft", "energy_above_hull_meV_per_atom": 0, "magnetic_order": "none"}, "notes_on_the_results": {"notes": ["By Löwdin's projections, Sn's valence shell holds 0.75 s and 1.38 p electrons, of which the p orbital along the axis of Vzz holds 0.46 electrons, and the two across it 0.46 each on average. These counts move charge from anions to cations, so they compare only between sites with like neighbours, and to about 0.03 electron. So small an imbalance says little about the gradient. In a few test crystals an s electron was worth about +3.6 mm/s of shift, and a p electron −0.4."]}, "run_times": {"this_property": ["r²SCAN single point with electric field gradients (24 atoms, 135 k-points): 9 s on 16 vCPUs (AMD EPYC).", "r²SCAN single point (24 atoms, 135 k-points): 8 s on 16 vCPUs (AMD EPYC).", "Together these used 4.5 vCPU-minutes."]}}